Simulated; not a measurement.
{"material": "amorphous Sb₂₃Sn₉Te₆₈", "nominal_atomic_percent": {"Sb": 23.0, "Sn": 9.0, "Te": 68.0}, "how_its_cells_were_made": "A learned potential (a NEP) cooled 6 melts of about 101 atoms (starting temperature 1200 K) at 0.7 to 6.3 K/ps, under 0.3 GPa, and another, PET-MAD, annealed them. VASP, in r²SCAN+rVV10 without spin, then relaxed each glass's atoms and volume at 0 K. The melts were cooled under a load, which was chosen to bring six trial glasses near their measured densities. So fast a quench leaves more disorder than a real glass has, and the composition may really crystallise or unmix.", "remarks": ["Some of these results are doubtful; see the notes after them."], "cell": "Number 1 of 5. One cell's values scatter about the glass's.", "atoms_in_the_cell": {"Sb": 22, "Sn": 9, "Te": 66}, "structure": {"method": "A learned potential's quench, last relaxed in r²SCAN+rVV10 by our DFT code.", "cubic_cell_side_angstrom": 15.033, "positions_angstrom": {"Sb": [[9.88, 2.34, 14.25], [9.84, 0.51, 11.15], [6.48, 12.95, 5.49], [10.41, 9.28, 3.96], [14.26, 8.59, 8.54], [14.32, 12.84, 7.53], [12.27, 7.49, 14.42], [10.5, 12.14, 13.57], [10.58, 13.81, 4.61], [3.85, 9.3, 10.02], [8.93, 2.75, 4.01], [9.48, 5.61, 2.06], [1.59, 0.97, 11.89], [1.86, 5.76, 7.85], [7.35, 8.95, 1.35], [4.55, 1.4, 9.34], [12.67, 2.67, 2.47], [2.99, 9.69, 3.44], [6.07, 5.68, 9.27], [6.92, 12.6, 11.57], [5.4, 5.56, 2.34], [9.94, 4.95, 7.81]], "Sn": [[6.2, 1.19, 12.85], [0.69, 14.65, 1.69], [0.89, 2.42, 5.14], [1.59, 9.5, 13.95], [5.32, 12.24, 1.59], [4.69, 1.6, 1.57], [10.2, 11.37, 9.22], [3.84, 6.49, 12.96], [13.51, 5.48, 5.77]], "Te": [[1.18, 10.53, 9.34], [7.44, 4.8, 6.36], [3.0, 3.92, 0.99], [9.12, 11.65, 5.74], [11.4, 1.65, 9.03], [7.46, 3.04, 8.73], [8.79, 9.04, 7.83], [12.72, 10.53, 7.12], [11.71, 4.36, 0.16], [13.21, 6.53, 11.82], [4.29, 14.55, 14.5], [4.8, 1.23, 6.57], [1.74, 0.53, 9.1], [9.19, 4.16, 12.02], [15.0, 8.71, 2.42], [0.16, 4.68, 12.47], [12.02, 9.34, 10.67], [6.32, 10.77, 14.45], [13.93, 0.22, 3.93], [0.68, 13.52, 12.87], [7.19, 3.23, 14.68], [12.82, 10.93, 4.02], [14.09, 2.27, 11.46], [2.74, 0.66, 3.44], [13.13, 0.49, 13.86], [6.05, 11.17, 8.73], [8.59, 0.51, 5.82], [3.62, 3.7, 13.3], [9.54, 10.69, 1.67], [13.85, 11.35, 1.32], [3.41, 4.3, 5.87], [11.82, 7.1, 2.63], [5.77, 3.13, 3.72], [10.0, 1.04, 2.0], [15.0, 2.06, 0.3], [0.5, 7.61, 6.0], [8.23, 14.2, 13.74], [6.11, 7.39, 11.69], [8.01, 14.18, 9.48], [0.05, 7.16, 0.1], [11.78, 13.49, 11.4], [3.29, 6.48, 4.03], [2.23, 10.73, 5.99], [3.64, 7.88, 0.3], [11.4, 7.21, 6.71], [14.59, 3.68, 7.69], [3.93, 13.08, 9.02], [8.78, 10.48, 11.71], [12.86, 10.22, 13.2], [11.53, 4.08, 10.51], [7.63, 6.89, 3.98], [4.2, 7.76, 7.71], [14.88, 4.52, 3.35], [5.78, 10.48, 3.98], [3.32, 12.67, 12.45], [3.43, 13.68, 6.28], [8.94, 6.92, 9.68], [0.39, 12.83, 4.91], [12.08, 13.67, 0.85], [12.04, 14.38, 7.02], [8.53, 6.94, 14.75], [2.53, 11.8, 1.61], [1.79, 7.69, 11.47], [6.76, 14.23, 2.94], [3.59, 4.08, 9.95], [11.54, 3.17, 5.13]]}}, "density": {"method": "The volume that VASP's r²SCAN+rVV10 gave after the learned potential's quench.", "known_error": "It was about 4% under the measured density in 32 chalcogenide glasses and films.", "g_per_cm3": 5.95}, "thermal_conductivity": {"method": "Calculated by the harmonic theory of Allen and Feldman, in r²SCAN+rVV10 without spin, by our plane-wave PAW DFT code. That relaxed the cell's atoms again at its volume, to 0.003 eV/Å, and found its force constants by perturbation theory, at 300 eV and Γ. They were interpolated to 4×4×4 wavevectors. The long-ranged forces of the Born charges are left out in this cell, where the filled and empty levels at that k-point, which may be a defect's, lie within 0.5 eV, and the levels there are smeared by 0.05 eV. A mode's diffusivity sums its couplings to the others by the heat flux, and we gave that sum's delta function a Gaussian's standard deviation of 0.27 meV, which is four spacings of the lower half of the modes. The modes have Bose–Einstein statistics, and the structure is frozen at every temperature. Anharmonicity, the long free paths of sound waves, any electrons' heat and a film's interfaces are left out.", "known_error": "It usually reads low, and it failed its check on changes. For about 35 chalcogenide glasses and films at room temperature, it gave a median of about 0.75 of the measured value, and 0.6 to 1.15 for eight in ten. Most bulk selenides read about 0.7, as did Ge₂Sb₂Te₅, the best-measured film, while one laboratory's films and two Te-rich glasses mostly read high. It followed the changes among bulk Ge–Ga–Se glasses, but among like tellurides it did worse than assuming none. Other temperatures are unchecked, and many such glasses soften or crystallise below 600 K.", "cautions": ["Some of these results are doubtful; see the notes after them."], "at_300_k_w_per_m_k": 0.169, "along_x_y_and_z_at_300_k_w_per_m_k": [0.176, 0.176, 0.155], "by_temperature_w_per_m_k": {"100 K": 0.158, "150 K": 0.165, "200 K": 0.167, "250 K": 0.168, "300 K": 0.169, "400 K": 0.169, "500 K": 0.17, "600 K": 0.17}, "notes_on_the_results": {"cautions": ["In this cell, some interpolated modes away from Γ are imaginary, and are left out."]}}, "notes_on_the_results": {"remarks": ["3 of the 6 melts showed Bragg peaks at first, and ended amorphous only when cooled again, faster.", "1 of the 6 melts ended with crystallites or stacked layers, and is left out."]}, "run_times": ["r²SCAN+rVV10 relaxation, perturbation theory and Allen–Feldman sums in our DFT code (97 atoms): 3,599 s on 16 vCPUs (AMD EPYC)."]}